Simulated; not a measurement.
{"title": "SiHCl₃(g) → SiHCl₂* + Cl*, at two neighbouring top atoms (bare C and bare C) on otherwise H-covered 4H-SiC(000-1)", "sort": "dissociative adsorption", "process": "epitaxy on 4H-SiC from the vapour, or its doping, pretreatment or contamination", "equation": "SiHCl₃(g) → SiHCl₂* + Cl*", "surface": "H-covered 4H-SiC(000-1): the face that ends in C. Each dangling bond bears H, except at the reacting site. The site is two neighbouring top atoms (C and C), which are bare. What it costs to uncover a site isn't counted. In the equation, * marks a group on the surface.", "molecules": ["trichlorosilane"], "series": [{"series": "dissociative adsorption, as the reaction changes (crystal: 4H-SiC; face: (000-1); cover of the other sites: H; at two neighbouring top atoms (bare C and bare C))", "what_changes": "the reaction", "here": "SiHCl₃(g) → SiHCl₂* + Cl*"}, {"series": "dissociative adsorption, as the face changes (reaction: SiHCl₃(g) → SiHCl₂* + Cl*; crystal: 4H-SiC; cover of the other sites: H)", "what_changes": "the face", "here": "(000-1), at two neighbouring top atoms (bare C and bare C)"}], "method": {"slab": "The slab has 8 atomic layers, and was built at the bulk's r²SCAN+rVV10 lattice constants. Its lowest two layers are held, as is the underside's ending of H. The top's reconstruction and cover were chosen, and weren't tested against others. For this record DFT relaxed all but the 36 held atoms of the slab's 118 (Si₄₈C₄₈H₂₂), in a periodic cell of 10.65 by 10.65 Å at 120° (0.98 nm²) that is 27.5 Å high.", "dft": "Plane-wave PAW DFT in our DFT code, with a cutoff of 510 eV (around which the plane waves fade out), a 2×2 mesh of k-points shifted from Γ by 0.5 and 0.5 of a step, Gaussian smearing of 0.02 eV and a dipole correction. Each gas is one molecule in a box, at the same cutoff. Structures were converged on r²SCAN+rVV10's own forces, to 0.03 eV/Å unless a doubt says otherwise, by our optimiser, in which a learned potential only chooses the next point. Each energy is then a single point with a search for lower electronic states, magnetic ones included. The values in HSE06-D3(BJ), rev-vdW-DF2 and RPBE are such single points on r²SCAN+rVV10's structures, and not those methods' own minima or saddles. RPBE has no dispersion term, so can put a state that dispersion binds, as it does a large adsorbed molecule, far too high.", "search": "Paths were searched with the potential PET-MAD (PET-MAD-S 1.6, learned from r²SCAN without spin), with D3(BJ) added. From 2 choices of reacting atoms it relaxed 96 poses with the bonds half made, tried to climb from 2 of them to saddles, and drove the bonds from 10 other starts, and found 10 paths, repeats included. One of the lowest paths was then tried in DFT. Each saddle has a negative curvature in DFT, and was followed down on both sides. A lower path, or another reaction altogether, may exist. Any barrier between the gas and the path's start wasn't searched for in DFT.", "zero_point_terms": "They are harmonic, from the vibrations of 12 atoms at and around the reacting bonds, with all the others held. Each is for r²SCAN+rVV10's own states, and needn't suit a method whose value is between others.", "warnings": "The optimiser's points go through the program's interface for dynamics, which can warn of a trajectory's energy whenever the search jumps to an unrelated structure. A real change of electronic state at a given structure shows against its single point, and is then listed as a doubt."}, "known_errors": ["This sort of step missed our check against measurements. Against 3 measured activation energies of hydrides' and HCl's sticking on Si(001) and Ge(001), with zero-point terms added and the lowest of our mechanisms for each, r²SCAN+rVV10 was off by 0.33 eV on average (98% of their mean size), and too low in each. On the same structures the error was 0.26 eV (77%) in HSE06-D3(BJ), 0.21 eV (62%) in rev-vdW-DF2, 0.19 eV (57%) in RPBE. An apparent activation energy of sticking is only a rough measure of the saddle's energy from the gas.", "In 94 random steps of this kind, a second search with two to four times the tries found a path more than 0.1 eV lower, or one with no barrier, in 6, where barriers averaged 1.0 eV. Six slower ones hadn't ended, and neither search can find a mechanism that wasn't among its routes.", "On our structures, mostly of non-metals, VASP's single points repeated 133 of r²SCAN+rVV10's barriers to 0.008 eV on average (1% of their mean size), and 159 reaction energies to 0.012 eV (1%). A finer k-mesh moved such values by under 0.01 eV on average (under 1%), and by 0.17 eV at most.", "Energies are electronic ones, extrapolated to no smearing, with no zero-point, thermal or entropy terms and no spin–orbit coupling. They hold for this slab and coverage, and the slab's size wasn't varied for this case."], "doubts": ["Some of these results are doubtful; see the notes after them."], "reacting_bonds": {"site_and_mechanism": "SiHCl₂ goes to a surface C atom and Cl to the other", "bonds_to_form": ["Si119–C6", "Cl120–C1"], "bonds_to_break": ["Si119–Cl120"]}, "outcome": "One saddle was found on the path.", "values": [{"quantity": "barrier", "definition": "The energy of the saddle less that of the path's start.", "eV": {"r²SCAN+rVV10": 0.73, "HSE06-D3(BJ)": 0.77, "rev-vdW-DF2": 0.38, "RPBE": 0.86}, "agreement": "The slab's 3 methods with dispersion span 0.39 eV, or 53% of r²SCAN+rVV10's value.", "zero_point_term_to_add_eV": {"r²SCAN+rVV10": -0.03}}, {"quantity": "saddle's energy from the gas", "definition": "The energy of the saddle less that of the reactants apart. It's negative where the saddle lies below the gas's level.", "eV": {"r²SCAN+rVV10": 0.35, "HSE06-D3(BJ)": 0.19, "rev-vdW-DF2": 0.0, "RPBE": 1.09}, "agreement": "The slab's 3 methods with dispersion span 0.35 eV, or 100% of r²SCAN+rVV10's value. RPBE, without dispersion, has the same sign as r²SCAN+rVV10.", "zero_point_term_to_add_eV": {"r²SCAN+rVV10": -0.02}}, {"quantity": "reverse barrier", "definition": "The energy of the saddle less that of the path's end.", "eV": {"r²SCAN+rVV10": 3.07, "HSE06-D3(BJ)": 3.44, "rev-vdW-DF2": 2.92, "RPBE": 2.66}, "agreement": "The slab's 3 methods with dispersion span 0.52 eV, or 17% of r²SCAN+rVV10's value.", "zero_point_term_to_add_eV": {"r²SCAN+rVV10": -0.08}}, {"quantity": "largest rise", "definition": "Each method's own largest rise from one state to a later one, between the reactants and the products, among the states that it calculated. In r²SCAN+rVV10 it's from the path's start to the saddle.", "eV": {"r²SCAN+rVV10": 0.73, "HSE06-D3(BJ)": 0.77, "rev-vdW-DF2": 0.38, "RPBE": 1.09}, "agreement": "The slab's 3 methods with dispersion span 0.39 eV, or 53% of r²SCAN+rVV10's value.", "zero_point_term_to_add_eV": {"r²SCAN+rVV10": -0.03}}, {"quantity": "adsorption energy", "definition": "The energy of the path's start less that of the reactants apart. It's negative where the gas binds, before it reacts. Only places near the reacting sites were searched.", "eV": {"r²SCAN+rVV10": -0.39, "HSE06-D3(BJ)": -0.57, "rev-vdW-DF2": -0.38, "RPBE": 0.22}, "agreement": "The slab's 3 methods with dispersion agree on the sign, and span 0.19 eV, or 49% of r²SCAN+rVV10's value. RPBE, without dispersion, has the opposite sign to r²SCAN+rVV10.", "zero_point_term_to_add_eV": {"r²SCAN+rVV10": 0.01}}, {"quantity": "reaction energy", "definition": "The energy of the path's end less that of the reactants apart. It's negative where the step releases energy. The product is the minimum in which this path ends, and may not be the lowest.", "eV": {"r²SCAN+rVV10": -2.72, "HSE06-D3(BJ)": -3.25, "rev-vdW-DF2": -2.93, "RPBE": -1.57}, "agreement": "The slab's 3 methods with dispersion agree on the sign, and span 0.53 eV, or 19% of r²SCAN+rVV10's value. RPBE, without dispersion, has the same sign as r²SCAN+rVV10.", "zero_point_term_to_add_eV": {"r²SCAN+rVV10": 0.05}}], "rate_constants": {"about": "log₁₀ of rates in s⁻¹ over one saddle at one site, by harmonic transition-state theory. Each takes its method's energies, and r²SCAN+rVV10's quantum vibrations of the atoms that the zero-point terms cover, with those under 50 cm⁻¹ raised to that. The spread is that of the methods with dispersion. It isn't the whole error, since tunnelling, other paths, anharmonic motion and the other atoms' entropy are left out. None is given where a barrier is too low for the theory, or from a molecule that the method binds by under 3kT. They haven't been checked against measurements, and aren't rates of growth or etching.", "tables": [{"of": "From the gas over the saddle. It's for a free site and an ideal gas at 1 Torr, and holds while adsorbed molecules mostly desorb again. None is given where they would mostly fill the site.", "rates": [{"celsius": 1100, "log10_per_second": {"r²SCAN+rVV10": 0.4, "HSE06-D3(BJ)": 0.9, "rev-vdW-DF2": 1.7, "RPBE": -2.4}, "spread_in_decades": 1.3}, {"celsius": 1350, "log10_per_second": {"r²SCAN+rVV10": 0.7, "HSE06-D3(BJ)": 1.2, "rev-vdW-DF2": 1.8, "RPBE": -1.6}, "spread_in_decades": 1.1}, {"celsius": 1600, "log10_per_second": {"r²SCAN+rVV10": 1.0, "HSE06-D3(BJ)": 1.4, "rev-vdW-DF2": 1.9, "RPBE": -1.0}, "spread_in_decades": 0.9}]}, {"of": "From the path's start over the saddle. The molecule can desorb instead, so this doesn't rank gases by how readily they react.", "rates": [{"celsius": 1100, "log10_per_second": {"r²SCAN+rVV10": 9.6, "HSE06-D3(BJ)": 9.5, "rev-vdW-DF2": 10.9, "RPBE": null}, "spread_in_decades": 1.4}, {"celsius": 1350, "log10_per_second": {"r²SCAN+rVV10": null, "HSE06-D3(BJ)": 9.9, "rev-vdW-DF2": null, "RPBE": null}}, {"celsius": 1600, "log10_per_second": {"r²SCAN+rVV10": null, "HSE06-D3(BJ)": 10.2, "rev-vdW-DF2": null, "RPBE": null}}]}, {"of": "Backwards from the path's end over the saddle.", "rates": [{"celsius": 1100, "log10_per_second": {"r²SCAN+rVV10": 3.0, "HSE06-D3(BJ)": 1.6, "rev-vdW-DF2": 3.6, "RPBE": 4.5}, "spread_in_decades": 2.0}, {"celsius": 1350, "log10_per_second": {"r²SCAN+rVV10": 4.7, "HSE06-D3(BJ)": 3.6, "rev-vdW-DF2": 5.2, "RPBE": 6.0}, "spread_in_decades": 1.6}, {"celsius": 1600, "log10_per_second": {"r²SCAN+rVV10": 6.0, "HSE06-D3(BJ)": 5.0, "rev-vdW-DF2": 6.4, "RPBE": 7.1}, "spread_in_decades": 1.4}]}]}, "states": {"about": "All of these are r²SCAN+rVV10's, unless a key names another method. An atom's number is its place in the cell, and a bonded neighbour is any atom within about 1.3 times the sum of the covalent radii, which at a saddle can be a mere contact. Energies count from the surface before the step, with any arriving gas far away. An imaginary wavenumber is from DFT's curvature along a direction that the optimiser's model gave, so its size is a lower limit. Stiff vibrations are the harmonic ones above 1300 cm⁻¹, of the atoms around the reacting bonds alone. Atoms' moments are Hirshfeld's. A slab's gap and edges are those of the whole thin slab at its k-points, surface states and underside included, so they aren't the material's own. Those points omit Γ, so they can overstate even the slab's gap, and serve only to compare states. Where a molecule has no bound empty level, its LUMO is a state of its box. The dipole is the whole cell's, and is positive where its positive end is on top.", "in_order": [{"state": "the surface before the step", "is": "a minimum", "bonded_neighbours_Å": {"C1": "Si16 1.84, Si23 1.84, Si13 1.84", "C6": "Si16 1.84, Si20 1.84, Si17 1.84"}, "bader_charges_e": {"C1": -2.32, "C6": -2.32}, "moments_muB": {"cell": 2.0, "C1": 0.59, "C6": 0.59, "Si16": 0.11}, "gap_eV": {"r²SCAN+rVV10": 1.25, "HSE06-D3(BJ)": 1.88}, "band_edges_from_the_vacuum_eV": {"r²SCAN+rVV10": {"highest_filled": -4.38, "lowest_empty": -3.13}, "HSE06-D3(BJ)": {"highest_filled": -4.73, "lowest_empty": -2.85}}, "dipole_e_Å": 1.0}, {"state": "the arriving gas", "is": "a molecule of SiHCl₃", "lengths_Å": {"Si119–Cl120": 2.03}, "stiff_vibrations_per_cm": [2303], "bonded_neighbours_Å": {"Si119": "H123 1.47, Cl122 2.03, Cl120 2.03, Cl121 2.03", "Cl120": "Si119 2.03"}, "bader_charges_e": {"Si119": 2.97, "Cl120": -0.77}, "homo_lumo_gap_eV": {"r²SCAN+rVV10": 7.45, "HSE06-D3(BJ)": 8.21}}, {"state": "the path's start", "is": "a minimum", "energy_eV": -0.39, "lengths_Å": {"Si119–C6": 3.61, "Cl120–C1": 3.38, "Si119–Cl120": 2.03}, "stiff_vibrations_per_cm": [2318], "bonded_neighbours_Å": {"C1": "Si16 1.84, Si23 1.84, Si13 1.84", "C6": "Si16 1.84, Si20 1.84, Si17 1.84", "Si119": "H123 1.46, Cl120 2.03, Cl121 2.03, Cl122 2.03", "Cl120": "Si119 2.03"}, "bader_charges_e": {"C1": -2.31, "C6": -2.32, "Si119": 2.96, "Cl120": -0.77, "sum over the atoms from the gas": -0.02}, "moments_muB": {"cell": 2.0, "C1": 0.59, "C6": 0.57}, "gap_eV": {"r²SCAN+rVV10": 1.2, "HSE06-D3(BJ)": 1.84}, "dipole_e_Å": 0.83}, {"state": "the saddle", "is": "a saddle", "energy_eV": 0.35, "lengths_Å": {"Si119–C6": 2.56, "Cl120–C1": 2.7, "Si119–Cl120": 2.09}, "angles_deg": {"Cl120–Si119–C6": 88, "Si119–Cl120–C1": 111}, "imaginary_wavenumber_per_cm": 335, "stiff_vibrations_per_cm": [2321], "bonded_neighbours_Å": {"C1": "Si16 1.84, Si23 1.85, Si13 1.85", "C6": "Si16 1.83, Si17 1.85, Si20 1.86", "Si119": "H123 1.46, Cl121 2.05, Cl120 2.09, Cl122 2.12", "Cl120": "Si119 2.09"}, "bader_charges_e": {"C1": -2.14, "C6": -2.56, "Si119": 2.83, "Cl120": -0.71, "sum over the atoms from the gas": -0.08}, "moments_muB": {"cell": 0.0, "C1": 0.32, "C6": -0.17}, "gap_eV": {"r²SCAN+rVV10": 0.28, "HSE06-D3(BJ)": 0.67}, "dipole_e_Å": 0.24}, {"state": "the path's end", "is": "a minimum", "energy_eV": -2.72, "lengths_Å": {"Si119–C6": 1.86, "Cl120–C1": 1.83, "Si119–Cl120": 3.46}, "stiff_vibrations_per_cm": [2281], "bonded_neighbours_Å": {"C1": "Cl120 1.83, Si16 1.88, Si23 1.89, Si13 1.89", "C6": "Si119 1.86, Si16 1.90, Si17 1.92, Si20 1.93", "Si119": "H123 1.47, C6 1.86, Cl122 2.07, Cl121 2.07", "Cl120": "C1 1.83"}, "bader_charges_e": {"C1": -1.94, "C6": -2.85, "Si119": 2.9, "Cl120": -0.32, "sum over the atoms from the gas": 0.32}, "gap_eV": {"r²SCAN+rVV10": 3.19, "HSE06-D3(BJ)": 3.78}, "dipole_e_Å": 0.47}]}, "structures": {"about": "Positions in Å of the reacting groups and the atoms that hold them, with the vacuum along +z. The slab is periodic in its plane, so two bonded atoms may be printed a cell apart. The minima and saddles are r²SCAN+rVV10's.", "the path's start": "C1 3.55 -0.01 15.48; C6 3.55 3.08 15.50; Si13 1.76 0.00 15.05; Si16 4.45 1.53 15.06; Si17 1.76 3.07 15.06; Si20 4.44 4.63 15.06; Si23 4.45 -1.55 15.05; Si119 4.00 2.84 19.07; Cl120 3.36 0.94 18.72; Cl121 2.41 4.11 19.08; Cl122 4.90 2.91 20.89; H123 4.96 3.25 18.05", "the saddle": "C1 3.56 0.01 15.38; C6 3.56 3.06 15.69; Si13 1.74 0.01 15.03; Si16 4.45 1.58 15.07; Si17 1.80 3.07 15.10; Si20 4.43 4.59 15.09; Si23 4.46 -1.57 15.04; Si119 3.98 2.77 18.19; Cl120 3.46 0.75 17.97; Cl121 2.37 3.97 18.60; Cl122 4.70 2.55 20.18; H123 5.23 3.32 17.68", "the path's end": "C1 3.55 -0.01 15.61; C6 3.55 3.08 15.78; Si13 1.75 -0.01 15.03; Si16 4.45 1.55 15.08; Si17 1.77 3.07 15.08; Si20 4.44 4.62 15.07; Si23 4.45 -1.56 15.03; Si119 3.54 3.35 17.63; Cl120 3.54 -0.11 17.44; Cl121 1.90 2.68 18.70; Cl122 5.19 2.72 18.69; H123 3.51 4.78 17.95"}, "notes_on_the_results": {"doubts": ["The total spin changes between the path's start and the saddle. The crossing between the spin states wasn't calculated, and may lie higher or slow the step.", "The program warned of the electronic state or energy of the saddle (changed order)."]}, "run_times": ["relaxations with the learned potential PET-MAD and D3(BJ) (118 atoms): 44 s on 8 vCPUs (AMD EPYC).", "r²SCAN+rVV10 relaxation in our DFT code, with the learned potential PET-MAD choosing the steps, 6 runs (118 to 123 atoms): 51 to 197 s each on 16 vCPUs (AMD EPYC).", "r²SCAN+rVV10 single point in our DFT code, with a search for lower electronic states, 9 runs (118 to 123 atoms): 109 to 730 s each on 16 vCPUs (AMD EPYC, Intel Xeon).", "search for the step's paths with the learned potential PET-MAD and D3(BJ) (123 atoms): 681 s on 16 vCPUs (Intel Xeon).", "r²SCAN+rVV10 relaxation of a molecule in our DFT code, with the learned potential PET-MAD choosing the steps (5 atoms): 15 s on 8 vCPUs (AMD EPYC).", "r²SCAN+rVV10 single point of a molecule in our DFT code, with a search for lower electronic states (5 atoms): 18 s on 8 vCPUs (AMD EPYC).", "r²SCAN+rVV10 search for saddles and their ends in our DFT code, with the learned potential PET-MAD choosing the steps (123 atoms): 2,354 s on 16 vCPUs (AMD EPYC).", "rev-vdW-DF2 single point of a molecule in our DFT code, with a search for lower electronic states (5 atoms): 12 s on 8 vCPUs (AMD EPYC).", "RPBE single point of a molecule in our DFT code, with a search for lower electronic states (5 atoms): 7 s on 8 vCPUs (AMD EPYC).", "HSE06-D3(BJ) single point of a molecule in our DFT code, with a search for lower electronic states (5 atoms): 16 s on 8 vCPUs (AMD EPYC).", "rev-vdW-DF2 single point in our DFT code, with a search for lower electronic states (118 atoms): 95 s on 16 vCPUs (AMD EPYC).", "RPBE single point in our DFT code, with a search for lower electronic states (118 atoms): 70 s on 16 vCPUs (AMD EPYC).", "HSE06-D3(BJ) single point in our DFT code, with a search for lower electronic states (118 atoms): 18 s on one H100.", "rev-vdW-DF2 single points on 3 structures in our DFT code, with a search for lower electronic states (123 atoms): 417 s on 16 vCPUs (Intel Xeon).", "RPBE single points on 3 structures in our DFT code, with a search for lower electronic states (123 atoms): 301 s on 16 vCPUs (Intel Xeon).", "HSE06-D3(BJ) single points on 3 structures in our DFT code, with a search for lower electronic states (123 atoms): 1,762 s on 16 vCPUs (AMD EPYC).", "r²SCAN+rVV10 force constants by finite differences in our DFT code, 4 runs (118 to 123 atoms): 504 to 2,706 s each on 16 vCPUs (AMD EPYC, Intel Xeon).", "r²SCAN+rVV10 force constants by finite differences in our DFT code (5 atoms): 65 s on 8 vCPUs (AMD EPYC)."]}